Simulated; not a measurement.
{"formula": "Bi2MgPdO6", "space_group": "P2_1/c", "property": "electric field gradients and quadrupole couplings", "method": {"name": "r²SCAN", "program": "dft", "known_error": "In our tests on 74 crystals, 83 quadrupole couplings of various elements lay typically 10% from the measured ones, and within 25% four times in five, though small ones can be far off."}, "notes": ["The gradients are for atoms at rest. Vzz is the tensor's principal value of largest size. A coupling is the size of eQVzz/h, for the isotope's tabulated quadrupole moment Q (Stone, IAEA, INDC(NDS)-0833, 2021, and for Bi arXiv:2503.19488). A site's number counts its element's sites in the structure's order. The gradients are calculated with harder PAW data than usual, which can change the gradients at elements other than Bi by about a tenth.", "Spin–orbit coupling is left out, which can move the gradients at and beside Bi. In our tests it moved some heavy elements' by next to nothing, and Bi's in Bi₂Se₃ by over half.", "The remaining notes are on the crystal's structure and ground state.", "In our tests on compounds of Rh, Ir, Pd, Pt or Au with oxygen or a halogen, the gap in r²SCAN was typically 30 to 50% narrower than HSE06's, which may itself be too wide."], "caution": "Some of these results are doubtful; see the notes after them.", "structure": {"cell": {"a": 5.467, "b": 5.778, "c": 9.489, "beta": 124.11}, "sites": [["Bi", "4e", 0.2367, 0.0657, 0.7298], ["Mg", "2a", 0, 0, 0], ["Pd", "2d", 0.5, 0, 0.5], ["O", "4e", 0.1633, 0.0389, 0.2562], ["O", "4e", 0.2103, 0.6817, 0.0243], ["O", "4e", 0.3505, 0.223, 0.0604]], "relaxed_in": "r²SCAN", "starting_structure": "a calculated one from the Alexandria database"}, "values": {"sites": {"Bi": {"Vzz_1e21_V_per_m2": -13.3, "asymmetry": 0.96, "Vzz_axis": "at 80° to its shortest bond (to O)", "isotope": "209Bi", "quadrupole_coupling_size_MHz": 136, "highest_NQR_line_MHz": 20.8}, "Mg": {"Vzz_1e21_V_per_m2": -0.68, "asymmetry": 0.99, "isotope": "25Mg", "quadrupole_coupling_size_MHz": 3.28, "highest_NQR_line_MHz": 0.869}, "Pd": {"Vzz_1e21_V_per_m2": null}, "O1": {"Vzz_1e21_V_per_m2": 8.5, "asymmetry": 0.54, "isotope": "17O", "quadrupole_coupling_size_MHz": 5.26, "highest_NQR_line_MHz": 1.5}, "O2": {"Vzz_1e21_V_per_m2": 8.16, "asymmetry": 0.32, "isotope": "17O", "quadrupole_coupling_size_MHz": 5.05, "highest_NQR_line_MHz": 1.49}, "O3": {"Vzz_1e21_V_per_m2": 10.0, "asymmetry": 0.55, "isotope": "17O", "quadrupole_coupling_size_MHz": 6.21, "highest_NQR_line_MHz": 1.77}}}, "ground_state": {"method": "r²SCAN", "program": "dft", "energy_above_hull_meV_per_atom": 23, "magnetic_order": "none"}, "notes_on_the_results": {"notes": ["In 10²¹ V/m², Vzz comes out as +2.26 (asymmetry 0.61) at Pd. That isn't given as a value, since it's what is left of large parts that cancel, on which our codes have disagreed.", "By Löwdin's projections, Bi's p orbital along the axis of Vzz holds 0.59 electrons, and the two across it 0.53 each on average. These counts move charge from anions to cations, so they compare only between sites with like neighbours, and to about 0.03 electron. In our tests an imbalance of under 0.2 electron followed the gradient poorly.", "Where the asymmetry is near 1, Vzz's sign and axis say little."]}, "run_times": {"this_property": ["r²SCAN single point with electric field gradients (20 atoms, 160 k-points, 800 eV cutoff): 23 s on 16 vCPUs (AMD EPYC).", "r²SCAN single point (20 atoms, 160 k-points): 8 s on 16 vCPUs (AMD EPYC).", "Together these used 8.3 vCPU-minutes."]}}